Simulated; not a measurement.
{"formula": "SrNi4Sn2", "space_group": "I4/mcm", "property": "dilute substitutional solute", "of": {"solute": "Ir"}, "method": {"name": "r²SCAN supercell, relaxed in a fixed cell and corrected for its strain", "program": "dft", "known_error": "In pure non-magnetic metals, plain r²SCAN missed 22 measured heats of solution by 0.13 eV on average and up to 0.5, 32 changes of volume by 0.6 Å³ and up to 3.8, with transition metals' the worst, and 18 bindings with a vacancy by 0.07 eV and up to 0.2, and all three heats at saturation were 0.3 to 0.7 eV too high; no compound was checked."}, "notes": ["One atom of Ir took the place of one of Ni or Sn or Sr in a supercell of 56 atoms that repeats every 11.0 Å, and the atoms were relaxed in the fixed cell. Each of three unlike sites was calculated.", "The values leave out spin–orbit coupling."], "caution": "Some of these results are doubtful; see the notes after them.", "values": {"replaces": "Ni", "heat_of_solution_from_its_element_eV": 0.03, "chemical_potential_of_the_replaced_atom_for_that_heat_from_its_element_eV": 0.0, "heat_of_solution_at_saturation_eV": 0.33, "change_of_volume_Å3_per_solute_atom": 5.1}, "structure": {"cell": {"a": 7.839, "c": 7.718}, "sites": [["Sr", "4a", 0, 0, 0.25], ["Ni", "16l", 0.1345, 0.6345, 0.1615], ["Sn", "8h", 0.3392, 0.8392, 0]], "relaxed_in": "r²SCAN", "starting_structure": "a calculated one from the Materials Project"}, "ground_state": {"method": "r²SCAN", "program": "dft", "energy_above_hull_meV_per_atom": 17, "magnetic_order": "none"}, "notes_on_the_results": {"notes": ["Its heat of solution on Ni is 0.03 eV, counted from fcc Ir (space group Fm-3m). That is for the growth of the host that favours the solute most, with a chemical potential, counted from the element at 0 K, of 0.00 eV for Ni, in equilibrium with elemental Ni. The heat would be 0.36 eV on Sn and 2.22 eV on Sr, in the growth that favours each. At saturation the heat on Ni is 0.33 eV, with chemical potentials, counted from the elements at 0 K, of −0.30 eV for Ir and 0.00 eV for Ni, in equilibrium with elemental Ni, solid Ni₃Sn₂ from the Materials Project, solid SrSn from the Materials Project and solid SrIrSn₂ (structure by analogy). That heat depends on how stable solid SrIrSn₂ really is, for which only a predicted structure was used. The higher the heat at saturation, the less dissolves.", "With the Ir on Ni, relaxing moves the nearest atoms: 5 Ni by between 0.16 Å inwards and 0.13 Å outwards; 4 Sn by between 0.02 Å inwards and 0.12 Å outwards. The Ir ends 0.09 Å off the site, and as nearest neighbours has 5 Ni at 2.57 to 2.83 Å and 4 Sn at 2.65 to 2.71 Å. By the cell's stress and the host's bulk modulus, each atom of Ir would swell the crystal by 5.1 Å³, or 30% of a mean atom's volume. The solute is set against the supercell relaxed without it, which lies 0.05 eV under the undistorted crystal. The Ir has next to no moment.", "On Sn the Ir would change the volume by −8.8 Å³, and has 8 Ni at 2.47 to 2.55 Å. On Sr it would change the volume by −14.9 Å³, ends 0.72 Å off the site, and has 5 Ni at 2.62 to 2.87 Å and 3 Sn at 2.76 to 3.10 Å.", "No site between the atoms was calculated. Each cell was relaxed again after the Ir had been pushed 0.3 Å off its place, so that no symmetry could hold it. That lowered the cell's energy by 0.54 eV for the lone Ir on Sr, and the results above are for that form. A lower form may still have been missed. Zero-point motion and the entropy of vibrations are left out."]}, "run_times": {"this_property": ["Choice of a supercell: 2 s on 16 vCPUs (AMD EPYC).", "r²SCAN single point, 14 runs: from 11 s (14 atoms, 576 k-points) to 6.0 min (56 atoms, 144 k-points) on 16 vCPUs, summing to 33 min.", "r²SCAN relaxation in a fixed cell, 10 runs (56 atoms, 16 k-points): from 33 s (5 steps) to 1.7 min (8 steps) on 16 vCPUs (AMD EPYC), summing to 9.8 min.", "Together these used 11 vCPU-hours.", "Its runs, timed or not, include those on the perfect crystal, but not any shared ones behind its elements' energies and its competing phases."]}}